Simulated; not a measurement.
{"formula": "LaYS3", "space_group": "Pnma", "property": "orbital make-up of the electronic states", "method": {"name": "r²SCAN+rVV10, with Löwdin's projections of the states", "program": "our DFT code", "known_error": "In our tests on 61 crystals, our DFT code and VASP agreed within 0.05 eV on a centre and 1 point on a share nine times in ten, but another choice of orbitals often changes a share by 10 to 60% of itself, and typically moves a centre by 0.1 eV, or by 0.3 for an early metal's d and 0.7 for a metal's p."}, "notes": ["Our DFT code projects the states on free atoms' orbitals, made orthogonal by Löwdin's method, and our own script averages over energy, so counts and shares are approximate.", "A shell's centre is the mean energy of the middle 80% of its filled states, over all its element's atoms, and its marks are the means around their 10% and 90% points. Its count includes its share of the bonds, so a formally empty shell has one too.", "The shares of the highest filled and the lowest empty state are means over any states that are degenerate with them. Those within 0.3 eV can differ, since a flatter band nearby can outweigh that state.", "The rest of the states lies in shells that aren't named, such as most elements' outer s, or in no orbital, as between the atoms. Most metals' empty p shells aren't projected on, so their neighbours' counts and shares take in part of that weight.", "The d shells of La and Y are wide enough to take in part of the neighbours' states, so their weight in the filled states can be too high.", "The f shell of La is empty in the free atom, so its count is mixed in from other states, and its weight in the filled states depends much on the projection.", "r²SCAN puts the empty f levels of La too low, so their share of the lowest empty states can be too high.", "The remaining notes are on the crystal's structure and ground state.", "The gap in r²SCAN+rVV10 is typically 20 to 30% too narrow, by our tests."], "caution": "The crystal's structure or ground state is in some doubt; see the notes after the results.", "values": {"filled_shells": {"La 5d": {"electrons_per_atom": 1.7, "centre_eV": null, "lower_mark_eV": null, "upper_mark_eV": -1.0}, "La 4f": {"electrons_per_atom": 0.2, "centre_eV": -1.34, "lower_mark_eV": -4.5, "upper_mark_eV": -0.5}, "Y 4d": {"electrons_per_atom": 1.8, "centre_eV": null, "lower_mark_eV": null, "upper_mark_eV": -1.2}, "S 3p": {"electrons_per_atom": 4.8, "centre_eV": -1.76, "lower_mark_eV": -3.0, "upper_mark_eV": -0.6}}, "shares_within_0.3_eV_of_the_valence_band_top_percent": {"S 3p": 92, "Y 4d": 2, "La 5d": 2, "La 4f": 2, "the rest": 2}, "shares_within_0.3_eV_of_the_conduction_band_bottom_percent": {"Y 4d": 37, "La 4f": 27, "La 5d": 25, "S 3p": 6, "the rest": 6}, "shares_of_the_highest_filled_state_percent": {"S 3p": 96, "La 5d": 3, "the rest": 2}, "shares_of_the_lowest_empty_state_percent": {"Y 4d": 51, "La 4f": 32, "La 5d": 9, "S 3p": 4, "the rest": 4}}, "structure": {"cell": {"a": 7.423, "b": 9.981, "c": 6.764}, "sites": [["La", "4c", 0.0918, 0.25, 0.4653], ["Y", "4a", 0, 0, 0], ["S", "4c", 0.4458, 0.25, 0.6426], ["S", "8d", 0.1869, 0.5704, 0.6777]], "relaxed_in": "r²SCAN+rVV10", "starting_structure": "a guess, made by putting other elements into another crystal's structure, and relaxing or resizing it with learned potentials"}, "ground_state": {"method": "r²SCAN+rVV10", "program": "our DFT code", "energy_above_hull_meV_per_atom": 26, "magnetic_order": "none"}, "notes_on_the_results": {"notes": ["Part of La 5d lies far down, among the s bands, which pull its lower mark down to −11.1 eV, and can pull its centre too, which comes out at −3.00 eV, so neither is given as a value.", "Part of Y 4d lies far down, among the s bands, which pull its lower mark down to −11.4 eV, and can pull its centre too, which comes out at −3.35 eV, so neither is given as a value.", "Energies are from the valence-band top, and states are counted down to −12 eV, or −17 for La 5d, Y 4d and S 3p. A shell may have gaps between its marks, so its centre is a mean and needn't be a level. Weight in a distant band can pull a mark far out, and the centre too.", "The remaining notes are on the crystal's structure and ground state.", "The crystal lies 26 meV per atom above another structure of this formula, one from the Materials Project in space group P2_1/m."]}, "run_times": {"this_property": ["Our DFT code, r²SCAN+rVV10 single point with density of states (20 atoms, 48 k-points, 384-point k-mesh for the density of states): 45 s on 16 vCPUs (AMD EPYC)."]}}